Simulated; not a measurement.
{"formula": "AuZn11In", "space_group": "C2/m", "property": "electric field gradients and quadrupole couplings", "method": {"name": "r²SCAN", "program": "dft", "known_error": "These runs use's own PAW data, which differ from the ground state's."}, "notes": ["The gradients are for atoms at rest. Vzz is the tensor's principal value of largest size. A coupling is the size of eQVzz/h, for the isotope's tabulated quadrupole moment Q (Stone, IAEA, INDC(NDS)-0833, 2021). A site's number counts its element's sites in the structure's order.", "Spin–orbit coupling is left out, which can move the gradients at and beside Au and In. In our tests it moved some heavy elements' by next to nothing, and Bi's in Bi₂Se₃ by over half."], "caution": "Some of these results are doubtful; see the notes after them.", "structure": {"cell": {"a": 5.107, "b": 13.213, "c": 6.485, "beta": 108.19}, "sites": [["Au", "2a", 0, 0, 0], ["Zn", "2b", 0, 0.5, 0], ["Zn", "4f", 0.25, 0.25, 0.5], ["Zn", "8j", 0.1127, 0.1158, 0.7189], ["Zn", "8j", 0.1529, 0.3211, 0.8562], ["In", "2d", 0, 0.5, 0.5]], "relaxed_in": "r²SCAN", "starting_structure": "a calculated one from the Alexandria database"}, "values": {"sites": {"Au": {"Vzz_1e21_V_per_m2": -15.5, "asymmetry": 0.79, "Vzz_axis": "at 34° to its shortest bond (to Zn)", "isotope": "197Au", "quadrupole_coupling_size_MHz": 205, "highest_NQR_line_MHz": 113}, "Zn1": {"Vzz_1e21_V_per_m2": -6.29, "asymmetry": 0.91, "isotope": "67Zn", "quadrupole_coupling_size_MHz": 18.6, "highest_NQR_line_MHz": 4.98}, "Zn2": {"Vzz_1e21_V_per_m2": 1.72, "asymmetry": 0.87, "isotope": "67Zn", "quadrupole_coupling_size_MHz": 5.07, "highest_NQR_line_MHz": 1.37}, "Zn3": {"Vzz_1e21_V_per_m2": -4.65, "asymmetry": 0.77, "isotope": "67Zn", "quadrupole_coupling_size_MHz": 13.7, "highest_NQR_line_MHz": 3.77}, "Zn4": {"Vzz_1e21_V_per_m2": 1.58, "asymmetry": 0.75, "isotope": "67Zn", "quadrupole_coupling_size_MHz": 4.66, "highest_NQR_line_MHz": 1.28}, "In": {"Vzz_1e21_V_per_m2": -9.06, "asymmetry": 0.01, "isotope": "115In", "quadrupole_coupling_size_MHz": 169, "highest_NQR_line_MHz": 28.2}}}, "ground_state": {"method": "r²SCAN", "program": "dft", "energy_above_hull_meV_per_atom": 82, "magnetic_order": "none"}, "notes_on_the_results": {"notes": ["By Löwdin's projections in the DFT code, Au's d orbitals hold 9.75 electrons, and dxy + dx²−y² − (dxz + dyz)/2 − dz² is +0.03, with z along the axis of Vzz. These counts move charge from anions to cations, so they compare only between sites with like neighbours, and to about 0.03 electron. A positive imbalance makes Vzz more positive, but uneven p orbitals, which aren't counted, often outweigh it.", "The gradient at Au is less sure than the known error says. Those of linear gold(I) were 11 to 38% too small, and those of square-planar gold(III) up to 1.9 mm/s off, most of all where the measured one is near zero.", "At Zn1, Zn2, Zn3, Zn4 and In, a coarser mesh of k-points may change the gradient by up to a quarter, or by 0.04 × 10²¹ V/m² where it is small.", "Where the asymmetry is near 1, Vzz's sign and axis say little."]}, "run_times": {"this_property": ["r²SCAN single point with electric field gradients (13 atoms, 960 k-points): 36 s on 16 vCPUs (Intel Xeon).", "r²SCAN single point with electric field gradients on a coarser k-mesh as a check (13 atoms, 450 k-points): 76 s on 4 vCPUs (Intel Xeon).", "r²SCAN single point (13 atoms, 450 k-points): 20 s on 16 vCPUs (AMD EPYC).", "Together these used 20 vCPU-minutes."]}}